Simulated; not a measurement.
{"formula": "TiSb2", "space_group": "Pnma", "property": "orbital make-up of the electronic states", "method": {"name": "r²SCAN, with Löwdin's projections of the states", "program": "our DFT code", "known_error": "In our tests on 61 crystals, our DFT code and VASP agreed within 0.05 eV on a centre and 1 point on a share nine times in ten, but another choice of orbitals often changes a share by 10 to 60% of itself, and typically moves a centre by 0.1 eV, or by 0.3 for an early metal's d and 0.7 for a metal's p."}, "notes": ["Our DFT code projects the states on free atoms' orbitals, made orthogonal by Löwdin's method, and our own script averages over energy, so counts and shares are approximate.", "A shell's centre is the mean energy of the middle 80% of its filled states, over all its element's atoms, and its marks are the means around their 10% and 90% points. Its count includes its share of the bonds, so a formally empty shell has one too.", "Energies are from the Fermi level, and states are counted down to −17 eV. A shell may have gaps between its marks, so its centre is a mean and needn't be a level. Weight in a distant band can pull a mark far out, and the centre too.", "Densities of states are of both spins, and are converged to about 5%, except beside narrow peaks and in dips. Those at the Fermi level are averaged over about 0.1 eV, so beside a steep edge they take in its tail.", "The rest of the states lies in shells that aren't named, such as most elements' outer s, or in no orbital, as between the atoms. Most metals' empty p shells aren't projected on, so their neighbours' counts and shares take in part of that weight.", "These states are calculated without spin–orbit coupling, which would split Sb 5p."], "values": {"filled_shells": {"Ti 3d": {"electrons_per_atom": 3.0, "centre_eV": -1.9, "lower_mark_eV": -5.5, "upper_mark_eV": -0.5}, "Sb 5s": {"electrons_per_atom": 1.7, "centre_eV": -9.74, "lower_mark_eV": -12.3, "upper_mark_eV": -4.9}, "Sb 5p": {"electrons_per_atom": 3.4, "centre_eV": -3.6, "lower_mark_eV": -7.7, "upper_mark_eV": -1.2}}, "states_at_the_fermi_level_per_eV_per_atom": 0.22, "mean_states_per_eV_per_atom_in_ranges_from_the_fermi_level": {"−1.5 to 0 eV": 0.52, "−0.3 to 0 eV": 0.26, "0 to 0.3 eV": 0.36, "0 to 1.5 eV": 1.09}, "shares_at_the_fermi_level_percent": {"Ti 3d": 68, "Sb 5p": 23, "Sb 5s": 4, "the rest": 5}, "states_at_the_fermi_level_per_eV_per_atom_of_its_element": {"Ti 3d": 0.45, "Sb 5s": 0.014, "Sb 5p": 0.079}}, "structure": {"cell": {"a": 7.313, "b": 3.904, "c": 9.229}, "sites": [["Ti", "4c", 0.2447, 0.25, 0.1604], ["Sb", "4c", 0.0589, 0.25, 0.8508], ["Sb", "4c", 0.137, 0.25, 0.4532]], "relaxed_in": "r²SCAN", "starting_structure": "a guess, made by putting other elements into a known structure and scaling its cell"}, "ground_state": {"method": "r²SCAN", "program": "our DFT code", "energy_above_hull_meV_per_atom": 66, "magnetic_order": "none"}, "notes_on_the_results": {"notes": ["Within 1.5 eV of the Fermi level the density of states, per eV and atom and averaged over about 0.1 eV, is highest (1.90) at +1.30 eV. Within 1.5 eV of the Fermi level it is lowest (0.20) at −0.05 eV.", "The remaining notes are on the crystal's structure and ground state.", "The crystal lies 66 meV per atom above another structure of this formula, a measured one (COD 8100156) in space group I4/mcm."]}, "run_times": {"this_property": ["Our DFT code, r²SCAN single point with density of states (12 atoms, 180 k-points, 1,071-point k-mesh for the density of states): 31 s on 16 vCPUs (Intel Xeon)."]}}